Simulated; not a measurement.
{"formula": "LaCuSn", "space_group": "F-43m", "property": "band gap", "method": {"name": "HSE06, without phonons or spin–orbit coupling, but for the values that name the coupling", "program": "dft", "known_error": "In our tests HSE06 closed several narrow gaps, of up to 0.3 eV, and an optical one of 0.75 eV. A zero can also be false where the real crystal has a lower symmetry."}, "caution": "The crystal's structure or ground state is in some doubt; see the notes after the results.", "structure": {"cell": {"a": 6.731}, "sites": [["La", "4a", 0, 0, 0], ["Cu", "4c", 0.25, 0.25, 0.25], ["Sn", "4b", 0.5, 0.5, 0.5]], "relaxed_in": "r²SCAN", "starting_structure": "a calculated one from the Open Quantum Materials Database"}, "values": {"band_gap_eV": 0.0, "band_gap_with_spin_orbit_eV": 0.0}, "ground_state": {"method": "r²SCAN", "program": "dft", "energy_above_hull_meV_per_atom": 10, "band_gap_eV": 0.0, "band_gap_with_spin_orbit_eV": 0.0, "magnetic_order": "none"}, "notes_on_the_results": {"notes": ["The valence and conduction bands overlap, by at least 0.18 eV.", "When HSE06 is made self-consistent with spin–orbit coupling, any gap is still under 0.05 eV.", "The remaining notes are on the crystal's structure and ground state.", "The crystal lies 10 meV per atom above another structure of this formula, one from the Materials Project in space group P6_3/mmc.", "The ground state's bands, in r²SCAN, touch or overlap only slightly, and that functional can close a real gap."]}, "run_times": {"this_property": ["HSE06 single point with band energies (3 atoms, 6×6×6 k-mesh, bands at 1 k-point): 7 s on 16 vCPUs (AMD EPYC).", "HSE06+SOC single point with band energies (3 atoms, 6×6×6 k-mesh, bands at 1 k-point): 82 s on 16 vCPUs (Intel Xeon).", "Together these used 24 vCPU-minutes."]}}